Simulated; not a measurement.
{"formula": "FeNi14P", "space_group": "P4/mmm", "property": "Bader charges", "method": {"name": "r²SCAN, with Bader's analysis of the density", "program": "our DFT code", "known_error": "In our tests on over 100 crystals, our DFT code's and VASP's mean charges of an element differed by 0.01 e in the median, and by about 0.3 e at most, in perchlorates, where our DFT code's match a calculation with all the electrons."}, "notes": ["A Bader charge is not an oxidation state: in a salt it's usually smaller, and in an alloy it also counts how the atoms share the space.", "Our own script averages the atoms' charges, and gives any maximum of the density on a bond between two like atoms of a non-metal or metalloid to those atoms.", "Electrons between the atoms, as in an electride, count as an atom's unless the density has a maximum there.", "The remaining notes are on the crystal's structure and ground state.", "r²SCAN puts the magnetic metals Cr, Fe and Co too low in energy beside many of their compounds, so one that has been made can seem unstable, most of all where that element is among its competing phases.", "r²SCAN can give a metal moments that are too large, or that the real one lacks, and can choose the wrong order."], "values": {"mean_charges_e": {"Fe": 0.51, "Ni": -0.01, "P": -0.39}, "mean_basin_volumes_Å3": {"Fe": 9.9, "Ni": 10.4, "P": 12.9}}, "structure": {"cell": {"a": 4.948, "c": 6.899}, "sites": [["Fe", "1a", 0, 0, 0], ["Ni", "1b", 0, 0, 0.5], ["Ni", "1d", 0.5, 0.5, 0.5], ["Ni", "2e", 0, 0.5, 0.5], ["Ni", "2f", 0, 0.5, 0], ["Ni", "8r", 0.2524, 0.2524, 0.248], ["P", "1c", 0.5, 0.5, 0]], "relaxed_in": "r²SCAN", "starting_structure": "a calculated one from the Alexandria database"}, "ground_state": {"method": "r²SCAN", "program": "our DFT code", "energy_above_hull_meV_per_atom": 71, "magnetic_order": "ferromagnetic"}, "run_times": {"this_property": ["Our DFT code, r²SCAN single point with Bader charges (16 atoms, 1,280 k-points, spin-polarised): 2.9 min on 16 vCPUs (Intel Xeon)."]}}